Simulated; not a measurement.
{"formula": "Sc3Ir4In", "space_group": "R-3m", "property": "relaxed structure and formation energy", "method": {"name": "r²SCAN", "program": "our DFT code", "known_error": "On alloys and other crystals with few anions or none in our tests, it missed measured formation enthalpies by 0.05 eV per atom and volumes by 1.5% on average. Its competing phases and elements may have used one too. Put on one zero, their energies agreed within 0.13 meV per atom in nine of ten, but about one magnetic run in fifty ended in another state."}, "notes": ["A learned potential took the relaxation's first steps, and DFT finished it. No distortion of lower symmetry was looked for, except any that an order of spins or orbitals brings, so the crystal may be unstable against one.", "The values with spin–orbit coupling rest on a further run, with no atom moved. All the others leave it out. In our tests on six compounds, our DFT code and VASP differed by 0.01 eV per atom on average in the coupling's effect on the formation energy.", "The hull is built from a list of measured and predicted phases of these elements, in the same method. Most of those were relaxed by a learned potential and then loosely by DFT, which in a few left the potential's cell as it was.", "In our tests the cohesive energies of 22 transition metals missed by 0.4 eV per atom on average, and a compound carries its elements' errors in proportion.", "A label such as Sc1 counts that element's sites, in the structure's order.", "The formation energy is relative to hcp Sc (ferromagnetic in r²SCAN, unlike the real metal; the moments lower it by about 40 meV per atom), fcc Ir and tetragonal In.", "Our list of phases has no other structure of this formula, so none was compared."], "caution": "Some of these results are doubtful; see the notes after them.", "values": {"formation_energy_eV_per_atom": -0.93, "energy_above_hull_meV_per_atom": 0, "cohesive_energy_eV_per_atom": 6.3, "band_gap_eV": 0.0, "states_at_fermi_level_per_eV_per_atom": 0.03, "unenhanced_sommerfeld_coefficient_mJ_per_K2_per_mol_of_atoms": 0.08, "density_g_per_cm3": 12.79, "volume_Å3_per_atom": 16.53, "magnetic_order": "none", "formation_energy_with_spin_orbit_eV_per_atom": -0.908, "band_gap_with_spin_orbit_eV": 0.0, "states_at_fermi_level_with_spin_orbit_per_eV_per_atom": 0.03, "dimensions_of_bonding": 3, "is_polar": false, "nearest_neighbours_Å": {"Sc–Ir": 2.73, "Ir–In": 2.8}, "neighbours": {"Sc1": "8 Ir (2 at 2.73 and 6 at 2.77 Å) and 6 Sc at 3.23 Å", "Sc2": "8 Ir at 2.75 to 2.81 Å, 3 In at 3.19 Å and 3 Sc at 3.23 Å", "Ir1": "5 Sc (1 at 2.73, 3 at 2.75 and 1 at 2.80 Å), 3 In at 2.80 Å and 6 Ir (3 at 3.20 and 3 at 3.27 Å)", "Ir2": "7 Sc (3 at 2.77, 1 at 2.79 and 3 at 2.81 Å), 1 In at 2.82 Å and 6 Ir (3 at 3.17 and 3 at 3.20 Å)", "In": "8 Ir (6 at 2.80 and 2 at 2.82 Å) and 6 Sc at 3.19 Å"}, "lowest_mixture_of_other_formulas": [{"formula": "Sc4Ir5In", "space_group": "R-3m", "share_of_atoms": 0.833, "formation_energy_eV_per_atom": -0.968, "structure_is_from": "our own calculations"}, {"formula": "ScIr2In", "space_group": "Fm-3m", "share_of_atoms": 0.167, "formation_energy_eV_per_atom": -0.734, "structure_is_from": "the Materials Project"}], "energy_above_that_mixture_meV_per_atom": 0}, "structure": {"cell": {"a": 4.536, "c": 22.265}, "sites": [["Sc", "3a", 0, 0, 0], ["Sc", "6c", 0, 0, 0.2481], ["Ir", "6c", 0, 0, 0.1225], ["Ir", "6c", 0, 0, 0.3733], ["In", "3b", 0, 0, 0.5]], "relaxed_in": "r²SCAN", "before_relaxation": {"source": "a calculated one from the Alexandria database", "space_group": "R-3m", "cell": {"a": 4.563, "c": 22.421}, "sites": [["Sc", "3a", 0, 0, 0], ["Sc", "6c", 0, 0, 0.2482], ["Ir", "6c", 0, 0, 0.1223], ["Ir", "6c", 0, 0, 0.3732], ["In", "3b", 0, 0, 0.5]]}}, "notes_on_the_results": {"notes": ["The states at the Fermi level are averaged over about 0.1 eV. Its bands overlap so little that this average may be what gives it most of them, so they and the Sommerfeld coefficient are only rough.", "The relaxed crystal is itself among the listed phases, one from Alexandria.", "No lower state came from starting with parallel spins.", "Any gap is under 0.05 eV, as the valence and conduction bands touch or nearly do.", "With spin–orbit coupling any gap is at most 0.02 eV.", "Its bands, in r²SCAN, touch or overlap only slightly, and that functional can close a real gap."]}, "run_times": {"relaxation_and_ground_state": ["The learned potential PET-MAD, first guess at the structure, which DFT may not use (8 atoms): 12 s on 4 vCPUs (AMD EPYC).", "Our DFT code, r²SCAN single point, 5 runs (8 atoms): from 8 s (256 k-points, light settings) to 17 s (864 k-points) on 4 vCPUs (AMD EPYC), summing to 63 s.", "Our DFT code, r²SCAN relaxation (8 atoms, 256 k-points, 4 steps): 9 s on 4 vCPUs (AMD EPYC).", "Our DFT code, r²SCAN single point with band energies, 2 runs (8 atoms, 392 k-points): 6 s (bands at 180 k-points) and 15 s (bands at 664 k-points) on 16 vCPUs (AMD EPYC).", "Our DFT code, r²SCAN single point with band energies, 2 runs (8 atoms, 392 k-points): 11 s (bands at 30 k-points) and 12 s (bands at 22 k-points) on 4 vCPUs (AMD EPYC).", "Our DFT code, r²SCAN single point with density of states (8 atoms, 196 k-points, 1,568-point k-mesh for the density of states): 20 s on 4 vCPUs (AMD EPYC).", "Our DFT code, r²SCAN+SOC single point with density of states (8 atoms, 196 k-points, 1,568-point k-mesh for the density of states): 52 s on 16 vCPUs (AMD EPYC).", "Our DFT code, r²SCAN+SOC single point with band energies (8 atoms, 196 k-points, bands at 10 k-points): 10 s on 16 vCPUs (AMD EPYC).", "Together these used 31 vCPU-minutes."]}}